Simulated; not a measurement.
{"formula": "K2AgVS4", "space_group": "Fddd", "property": "relaxed structure and ground state", "method": {"name": "RPBE", "program": "dft", "in_general": "The crystal is relaxed with density functional theory in a plane-wave PAW code, using RPBE, a GGA functional, with spin. DFT starts from a learned potential's guess (PET-MAD or PET-OMat) where that lies near the starting structure, and from the starting structure too where the guess goes far. A few collinear magnetic orders are tried wherever a moment survives, and the relaxation keeps the starting symmetry unless such an order lowers it. All this is at 0 K, for perfectly ordered crystals, without zero-point energy, spin–orbit coupling, a Hubbard U or long-range dispersion forces."}, "structure": {"origin_choice": 2, "cell": {"a": 5.923, "b": 13.749, "c": 23.688}, "sites": [["K", "16g", 0.125, 0.125, 0.4467], ["Ag", "8a", 0.125, 0.125, 0.125], ["V", "8b", 0.125, 0.125, 0.625], ["S", "32h", 0.0752, 0.279, 0.9295]], "relaxed_in": "RPBE", "starting_structure": "a measured one from the Crystallography Open Database", "before_relaxation": {"space_group": "Fddd", "origin_choice": 2, "cell": {"a": 5.807, "b": 12.939, "c": 22.296}, "sites": [["K", "16g", 0.125, 0.125, 0.4442], ["Ag", "8a", 0.125, 0.125, 0.125], ["V", "8b", 0.125, 0.125, 0.625], ["S", "32h", 0.0781, 0.2739, 0.9324]]}}, "values": {"volume_Å3_per_atom": 30.14, "density_g_per_cm3": 2.52, "formation_energy_eV_per_atom": -0.95, "band_gap_eV": 1.36, "least_direct_gap_eV": 1.45, "magnetic_order": "none"}, "measured": ["Measured at an unlisted temperature: a = 5.807 Å, b = 12.939 Å and c = 22.296 Å (Bensch and Dürichen, Chemische Berichte, 1996; COD 1509426). The relaxed volume is 15.2% larger. In the measured cell, the relaxed fractional coordinates put every atom within 0.10 Å of its measured place."], "notes_on_the_results": {"notes": ["Relaxed K₂AgVS₄: space group Fddd, 16 atoms in the primitive cell, 30.14 Å³ per atom, 2.52 g/cm³", "Neighbours: K has 8 S (4 at 3.43, 2 at 3.67 and 2 at 3.91 Å). Ag has 4 S at 2.56 Å and 2 V at 2.96 Å [AgS₄ tetrahedron, angles 92 to 119°]. V has 4 S at 2.19 Å and 2 Ag at 2.96 Å [VS₄ tetrahedron, angles 106 to 115°]. S has 1 V at 2.19 Å, 1 Ag at 2.56 Å (V–S–Ag 77°) and 4 K (2 at 3.43, 1 at 3.67 and 1 at 3.91 Å).", "Formation energy: −0.950 eV per atom, from bcc K (space group Im-3m), fcc Ag (space group Fm-3m), bcc V (space group Im-3m) and orthorhombic S₈ (space group Fddd).", "Magnetism: no moments survive from a start with parallel spins.", "Band gap (RPBE): 1.36 eV, indirect, from a point near k = (0.49, 0, 0.05) to Γ. The least direct gap is 1.45 eV, at a point near k = (0.48, 0, 0). Here k is in the reciprocal axes of the conventional cell."]}, "run_times": {"this_calculation": ["RPBE single point, 2 runs (16 atoms): 11 s (20 k-points, spin-polarised) and 13 s (80 k-points) on 4 vCPUs (AMD EPYC).", "RPBE relaxation (16 atoms, 20 k-points, 7 steps): 14 s on 4 vCPUs (AMD EPYC).", "RPBE single point with band energies, 3 runs (16 atoms, 20 k-points): from 13 s (bands at 35 k-points) to 14 s (bands at 40 k-points) on 4 vCPUs (AMD EPYC), summing to 41 s.", "Together these used 5.3 vCPU-minutes."]}}